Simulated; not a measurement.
{"formula": "SrMgNiH4", "space_group": "P2_13", "property": "point defect", "of": {"defect": "Sr vacancy"}, "method": {"name": "HSE06 supercell at one k-point, with the atoms held where r²SCAN left them after a search in PBEsol, and corrected for its size", "program": "VASP 6.6.1, with our DFT code for the band gap and the permittivities, and pydefect 0.10.1 for the correction"}, "notes": ["Each charge's spin was chosen at a k-point that splits degenerate levels, and in PBEsol unless another came close there, so a higher one may be the true one.", "In such a compound of Ni, HSE06's gap may be too wide as well as too narrow, and the levels' depths err with it.", "The remaining notes are on the crystal's structure and ground state.", "The gap in r²SCAN is typically 20 to 30% too narrow, by our tests."], "caution": "Some of these results are doubtful; see the notes after them.", "values": {"host_band_gap_eV": 2.8, "stable_charges": [0, -1, -2], "further_charges_may_be_stable": true, "transition_levels": [{"charges": "0/-1", "above_valence_band_eV": 0.82, "below_conduction_band_eV": 1.98}, {"charges": "-1/-2", "above_valence_band_eV": 1.3, "below_conduction_band_eV": 1.5}]}, "structure": {"cell": {"a": 6.873}, "sites": [["Sr", "4a", 0.337, 0.337, 0.337], ["Mg", "4a", 0.652, 0.652, 0.652], ["Ni", "4a", 0.0612, 0.0612, 0.0612], ["H", "4a", 0.9279, 0.9279, 0.9279], ["H", "12b", 0.0398, 0.5816, 0.2337]], "relaxed_in": "r²SCAN", "starting_structure": "a measured one, of the deuterated compound, from the Crystallography Open Database"}, "ground_state": {"method": "r²SCAN", "program": "our DFT code", "energy_above_hull_meV_per_atom": 0, "magnetic_order": "none"}, "notes_on_the_results": {"notes": ["Charges from +2 to −2 were calculated, in a supercell of 56 atoms whose images lie 9.7 Å apart. There, at one mean-value k-point, away from Γ, VASP relaxed 16 defect structures with PBEsol, and then, with r²SCAN, the best at each charge that the defect held. A relaxation stops, often at its first step in the second functional, once it is predicted to gain under 4 meV more in the first or 8 meV in the second, and that gain is counted. One that runs out of steps may have up to 50 meV left. The size correction (after Kumagai and Oba) uses a static permittivity of 17.4.", "VASP then ran HSE06 on four of the defect's structures and on the perfect cell, with the atoms held. Those are the states that were stable in r²SCAN or might become so, and the hybrid hasn't tested any other charge. The valence-band top is the perfect cell's highest level, moved by r²SCAN's step from its k-point to the true top, and the gap of 2.8 eV is HSE06's by our DFT code.", "A charge of +1 isn't counted, since its last carriers may belong to the host, and stay near the defect only in so small a cell. But it may be a real state of the defect.", "As the Fermi level rises through the gap, the defect's charge seems to go from +1 to 0, then −1, then −2. (+1/0) isn't settled, and came out 0.53 eV above the valence-band top and 2.27 eV below the conduction-band bottom. (0/−1) lies 0.82 eV above the valence-band top and 1.98 eV below the conduction-band bottom. (−1/−2) lies 1.30 eV above the valence-band top and 1.50 eV below the conduction-band bottom.", "Counting from the valence-band top, the study from r²SCAN's energies, in the same gap, has (0/−1) at 0.82 eV; (−1/−2) at 1.15 eV.", "At a charge of 0, with two unpaired electrons and 76% of the atoms' spin on two Ni, its 9 nearest H (at first 2.51 to 2.91 Å away) move by up to 0.5 Å outwards. At a charge of −1, with one unpaired electron and 82% of the atoms' spin on one Ni, its 9 nearest H (at first 2.51 to 2.91 Å away) move by up to 0.3 Å outwards. At a charge of +1, with one unpaired electron and 94% of the atoms' spin on three Ni, its 9 nearest H (at first 2.51 to 2.91 Å away) move by up to 0.7 Å outwards. At a charge of −2, its 9 nearest H (at first 2.51 to 2.91 Å away) move by up to 0.3 Å outwards."], "on_the_method": {"known_error": "This sort of defect wasn't checked systematically, but donors' levels deeper than 0.1 eV were 0.3 eV from measured ones on average, and anion vacancies' 0.5 eV."}}, "run_times": {"this_property": ["Our DFT code, r²SCAN single point (28 atoms, 32 k-points): 11 s on 4 vCPUs (Intel Xeon).", "Our DFT code, HSE06 single point with band energies (28 atoms, 32 k-points, bands at 1 k-point): 54 s on 16 vCPUs (Intel Xeon).", "Our DFT code, r²SCAN single point with band energies (28 atoms, 54 k-points, bands at 4 k-points): 11 s on 4 vCPUs (Intel Xeon).", "Our DFT code, r²SCAN DFPT Γ-point phonons, permittivity and Born charges with their ground state (28 atoms, 54 k-points, further k-points of its own for the field's response): 38 s on 16 vCPUs (AMD EPYC).", "pydefect, finite-size charge corrections, 19 runs: 2 to 3 s each on 4 vCPUs (AMD EPYC), summing to 45 s.", "Its runs, timed or not, include those on the perfect crystal, and the semilocal search for the defect's structures."]}}